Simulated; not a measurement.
{"formula": "Ba2Au6AlBi", "space_group": "R-3m", "property": "orbital make-up of the electronic states", "method": {"name": "r²SCAN, with Löwdin's projections of the states", "program": "our DFT code", "known_error": "In our tests on 61 crystals, our DFT code and VASP agreed within 0.05 eV on a centre and 1 point on a share nine times in ten, but another choice of orbitals often changes a share by 10 to 60% of itself, and typically moves a centre by 0.1 eV, or by 0.3 for an early metal's d and 0.7 for a metal's p."}, "notes": ["Our DFT code projects the states on free atoms' orbitals, made orthogonal by Löwdin's method, and our own script averages over energy, so counts and shares are approximate.", "A shell's centre is the mean energy of the middle 80% of its filled states, over all its element's atoms, and its marks are the means around their 10% and 90% points. Its count includes its share of the bonds, so a formally empty shell has one too.", "Energies are from the Fermi level, and states are counted down to −12 eV, or −17 for Ba 5p, Al 3p, Bi 6s and Bi 6p. A shell may have gaps between its marks, so its centre is a mean and needn't be a level. Weight in a distant band can pull a mark far out, and the centre too.", "Densities of states are of both spins, and are converged to about 5%, except beside narrow peaks and in dips. Those at the Fermi level are averaged over about 0.1 eV, so beside a steep edge they take in its tail.", "The rest of the states lies in shells that aren't named, such as most elements' outer s, or in no orbital, as between the atoms. Most metals' empty p shells aren't projected on, so their neighbours' counts and shares take in part of that weight.", "The empty d shell of Ba is projected on for the shares, and not for the counts.", "The d shell of Ba is wide enough to take in part of the neighbours' states, so its weight at the Fermi level can be too high.", "These states are calculated without spin–orbit coupling, which would split Au 5d, Ba 5p and Bi 6p."], "values": {"filled_shells": {"Ba 5p": {"electrons_per_atom": 6.0, "centre_eV": -14.13, "lower_mark_eV": -14.2, "upper_mark_eV": -14.0}, "Au 5d": {"electrons_per_atom": 9.8, "centre_eV": -4.52, "lower_mark_eV": -5.9, "upper_mark_eV": -3.2}, "Al 3p": {"electrons_per_atom": 2.7, "centre_eV": -3.79, "lower_mark_eV": -7.4, "upper_mark_eV": -0.5}, "Bi 6s": {"electrons_per_atom": 1.9, "centre_eV": -10.89, "lower_mark_eV": -11.6, "upper_mark_eV": -4.0}, "Bi 6p": {"electrons_per_atom": 3.8, "centre_eV": -2.82, "lower_mark_eV": -6.2, "upper_mark_eV": -0.5}}, "states_at_the_fermi_level_per_eV_per_atom": 0.34, "mean_states_per_eV_per_atom_in_ranges_from_the_fermi_level": {"−1.5 to 0 eV": 0.35, "−0.3 to 0 eV": 0.34, "0 to 0.3 eV": 0.29, "0 to 1.5 eV": 0.39}, "shares_at_the_fermi_level_percent": {"Ba 5d": 25, "Bi 6p": 16, "Al 3p": 13, "Au 5d": 11, "Bi 6s": 1, "the rest": 35}, "states_at_the_fermi_level_per_eV_per_atom_of_its_element": {"Ba 5d": 0.42, "Au 5d": 0.06, "Al 3p": 0.43, "Bi 6s": 0.043, "Bi 6p": 0.54}}, "structure": {"cell": {"a": 6.806, "c": 38.674}, "sites": [["Ba", "6c", 0, 0, 0.1122], ["Ba", "6c", 0, 0, 0.2787], ["Au", "18h", 0.1352, 0.8648, 0.1922], ["Au", "18h", 0.1401, 0.8599, 0.6415], ["Al", "3a", 0, 0, 0], ["Al", "3b", 0, 0, 0.5], ["Bi", "6c", 0, 0, 0.4221]], "relaxed_in": "r²SCAN", "starting_structure": "a calculated one from the Alexandria database"}, "ground_state": {"method": "r²SCAN", "program": "our DFT code", "energy_above_hull_meV_per_atom": 71, "magnetic_order": "none"}, "notes_on_the_results": {"notes": ["Within 1.5 eV of the Fermi level the density of states, per eV and atom and averaged over about 0.1 eV, is highest (0.58) at the upper end of that range. Within 1.5 eV of the Fermi level it is lowest (0.28) at +0.25 eV."]}, "run_times": {"this_property": ["Our DFT code, r²SCAN single point with density of states, 2 runs (20 atoms, 6×6×6 k-mesh, 11×11×11 k-mesh for the density of states): 2.4 to 3.2 min each on 16 vCPUs (Intel Xeon).", "Of these, the runs added for the analysis of the shells (methods run: r²SCAN) used 51 vCPU-minutes.", "Of these, the runs added for the analysis of the Fermi level (methods run: r²SCAN) used 38 vCPU-minutes.", "A calculation may also rest on runs that weren't added for it."]}}